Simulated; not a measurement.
{"formula": "ZrVW", "space_group": "Imma", "property": "electric field gradients and quadrupole couplings", "method": {"name": "r²SCAN", "program": "dft", "known_error": "In our tests on 74 crystals, none a known magnet or with a U, 83 quadrupole couplings lay typically 10% from the measured ones, but small ones can be far off, and in four salts with nearly degenerate d orbitals Fe's Mössbauer splittings were mostly 1.6 to 3 times too large."}, "notes": ["The gradients are for atoms at rest. Vzz is the tensor's principal value of largest size. A coupling is the size of eQVzz/h, for the isotope's tabulated quadrupole moment Q (Stone, IAEA, INDC(NDS)-0833, 2021).", "Spin–orbit coupling is left out, which can move the gradients at and beside W. In our tests it moved some heavy elements' by next to nothing, and Bi's in Bi₂Se₃ by over half.", "We haven't compared a gradient at W with measurement, so the known error doesn't cover it.", "The gradients are those of the magnetic state, whose order, uneven filling of the orbitals or slight distortion can give a site a gradient or an asymmetry that the structure's symmetry forbids. Where it makes a site's atoms differ, the largest is given. An NQR line leaves out the hyperfine field of that order, which would split it."], "caution": "Some of these results are doubtful; see the notes after them.", "structure": {"cell": {"a": 5.272, "b": 5.334, "c": 7.453}, "sites": [["Zr", "4e", 0, 0.25, 0.625], ["V", "4a", 0, 0, 0], ["W", "4c", 0.25, 0.25, 0.25]], "relaxed_in": "r²SCAN", "starting_structure": "a calculated one from the Materials Project"}, "values": {"sites": {"Zr": {"Vzz_1e21_V_per_m2": -2.07, "asymmetry": 0.97, "isotope": "91Zr", "quadrupole_coupling_size_MHz": 8.81, "highest_NQR_line_MHz": 2.34}, "V": {"Vzz_1e21_V_per_m2": -2.31, "asymmetry": 0.1, "Vzz_axis": "at 34° to its shortest bond (to W)", "isotope": "51V", "quadrupole_coupling_size_MHz": 2.9, "highest_NQR_line_MHz": 0.621}, "W": {"Vzz_1e21_V_per_m2": 4.98, "asymmetry": 0.82}}}, "ground_state": {"method": "r²SCAN", "program": "dft", "energy_above_hull_meV_per_atom": 11, "magnetic_order": "antiferromagnetic", "kind_of_order_is_decided_in_this_method": false}, "notes_on_the_results": {"notes": ["Among the atoms of V, Vzz lies along 2 different directions.", "By Löwdin's projections, V's d orbitals hold 3.92 electrons, and dxy + dx²−y² − (dxz + dyz)/2 − dz² is −0.17, with z along the axis of Vzz. These counts move charge from anions to cations, so they compare only between sites with like neighbours, and to about 0.03 electron. A positive imbalance makes Vzz more positive, but uneven p orbitals, which aren't counted, often outweigh it.", "At Zr and W, a coarser mesh of k-points may change the gradient by up to a quarter, or by 0.04 × 10²¹ V/m² where it is small.", "Where the asymmetry is near 1, Vzz's sign and axis say little.", "The remaining notes are on the crystal's structure and ground state.", "The magnetic order is undecided, since the lowest states are too close to rank with confidence. DFT often gives a metal weak moments that the real one lacks, so this one's may not be real."]}, "run_times": {"this_property": ["r²SCAN single point with electric field gradients, 2 runs (6 atoms, spin-polarised): 1.8 min (12×12×12 k-mesh) and 4.0 min (16×16×16 k-mesh) on 16 vCPUs (AMD EPYC).", "r²SCAN single point (6 atoms, 10×10×10 k-mesh, spin-polarised): 82 s on 16 vCPUs (AMD EPYC).", "Together these used 1.9 vCPU-hours."]}}